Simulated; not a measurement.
{"formula": "Rb3Y2ScSe6", "space_group": "C2/m", "property": "spin–orbit splittings at the band edges", "method": {"name": "r²SCAN with spin–orbit coupling", "program": "dft", "known_error": "In our tests on 11 semiconductors with no atom heavier than tellurium, r²SCAN's split-off energies were typically 5% under the measured ones (in Carrier and Wei, arXiv:cond-mat/0403409), while its gaps are usually too narrow, and its spin splittings have had only one test against measurement (Sakano et al., arXiv:1205.3005)."}, "notes": ["The bands, and so the gap, were made self-consistent with spin–orbit coupling, with no atom moved.", "The crystal has an inversion, which with time reversal keeps every level twofold, so no band's spins are split.", "Coordinates of k are in the reciprocal axes of the conventional cell.", "The remaining notes are on the crystal's structure and ground state.", "The gap in r²SCAN+rVV10 is typically 20 to 30% too narrow, by our tests."], "caution": "Some of these results are doubtful; see the notes after them.", "structure": {"cell": {"a": 7.16, "b": 12.403, "c": 8.234, "beta": 106.86}, "sites": [["Rb", "2a", 0, 0, 0], ["Rb", "4g", 0, 0.3303, 0], ["Y", "4h", 0, 0.1664, 0.5], ["Sc", "2d", 0, 0.5, 0.5], ["Se", "4i", 0.2436, 0, 0.6952], ["Se", "8j", 0.2254, 0.3392, 0.6939]], "relaxed_in": "r²SCAN+rVV10", "starting_structure": "a calculated one from the Alexandria database"}, "values": {"r²SCAN_gap_without_the_coupling_eV": 2.09, "r²SCAN_gap_with_the_coupling_eV": 1.96, "valence_top_at": "Γ", "conduction_bottom_at": "zone-boundary point k = (0, 1, 0)", "valence_spin_splitting_meV": 0, "valence_spin_splitting_coefficient_α_eV_Å": 0, "conduction_spin_splitting_meV": 0, "conduction_spin_splitting_coefficient_α_eV_Å": 0}, "ground_state": {"method": "r²SCAN+rVV10", "program": "dft", "energy_above_hull_meV_per_atom": 6, "magnetic_order": "none"}, "notes_on_the_results": {"notes": ["Without the coupling, the valence edge at Γ has three levels within 348 meV. With it, the second pair of levels there lies 169 meV lower than the first, and the third 598 meV lower. The closest fit to one threefold level has a split-off energy of 405 meV. That doesn't count as a value, since levels so far apart may be unrelated, and fit by chance.", "Without the coupling, the conduction edge isn't a threefold level that lies clear of the other bands, so it gets no split-off energy."]}, "run_times": {"this_property": ["r²SCAN single point, 2 runs (12 atoms): 14 s (30 k-points) and 31 s (108 k-points) on 4 vCPUs (Intel Xeon).", "r²SCAN single point with band energies, 3 runs (12 atoms, 30 k-points): from 10 s (bands at 52 k-points) to 16 s (bands at 77 k-points) on 16 vCPUs (Intel Xeon), summing to 39 s.", "r²SCAN+SOC single point with band energies (12 atoms, 30 k-points, with a search for the band edges over many further k-points): 26 s on 16 vCPUs (Intel Xeon).", "Together these used 20 vCPU-minutes."]}}